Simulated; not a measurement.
{"formula": "MgFeP4O12", "space_group": "C2/c", "property": "band gap", "method": {"name": "HSE06, without phonons or spin–orbit coupling", "program": "dft", "known_error": "In our tests on 44 magnetic insulators of 3d metals, HSE06 missed the measured gap, mostly an edge of absorption, by 0.7 eV on average, and was usually too wide."}, "notes": ["Excitations within a partly filled d shell can absorb light far below this gap.", "Coordinates of k are in the reciprocal axes of the conventional cell.", "The remaining notes are on the crystal's structure and ground state.", "r²SCAN+U can choose the wrong magnetic order, or give one to a crystal that really has none."], "values": {"band_gap_eV": 4.49, "gap_type": "direct", "valence_top_at": "zone-boundary point k = (0.5, 0.5, 0)", "conduction_bottom_at": "zone-boundary point k = (0.5, 0.5, 0)", "least_direct_gap_eV": 4.49, "sizes_of_the_largest_moments_within_atomic_spheres_μB": {"Fe": 3.46}}, "structure": {"cell": {"a": 11.86, "b": 8.301, "c": 10.035, "beta": 119.12}, "sites": [["Mg", "4e", 0, 0.5497, 0.25], ["Fe", "4c", 0.25, 0.25, 0], ["P", "8f", 0.01, 0.2392, 0.4784], ["P", "8f", 0.1965, 0.009, 0.6957], ["O", "8f", 0.0316, 0.379, 0.4044], ["O", "8f", 0.0436, 0.2638, 0.9143], ["O", "8f", 0.0787, 0.1113, 0.1501], ["O", "8f", 0.1428, 0.1426, 0.5647], ["O", "8f", 0.198, 0.4241, 0.8185], ["O", "8f", 0.2284, 0.0788, 0.8452]], "relaxed_in": "r²SCAN+U (U = 2.5 eV on Fe)", "starting_structure": "a calculated one from the Materials Project"}, "ground_state": {"method": "r²SCAN+U", "program": "dft", "energy_above_hull_meV_per_atom": 0, "band_gap_eV": 3.79, "magnetic_order": "antiferromagnetic"}, "notes_on_the_results": {"notes": ["The valence bands are as high at the zone-boundary point k = (0.5, 0.5, −0.5), to within 0.01 eV."]}, "run_times": {"this_property": ["HSE06 single point with band energies (36 atoms, 16 k-points, bands at 3 k-points, spin-polarised): 97 s on 16 vCPUs (AMD EPYC)."]}}